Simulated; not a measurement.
{"material": "amorphous Ge₃₆Sb₃₁Te₃₃", "nominal_atomic_percent": {"Ge": 36.0, "Sb": 31.0, "Te": 33.0}, "how_its_cells_were_made": "A learned potential (a NEP) cooled 6 melts of about 100 atoms (starting temperature 1200 K) at 0.7 K/ps, under 0.3 GPa, and another, PET-MAD, annealed them. VASP, in r²SCAN+rVV10 without spin, then relaxed each glass's atoms and volume at 0 K. The melts were cooled under a load, which was chosen to bring six trial glasses near their measured densities. So fast a quench leaves more disorder than a real glass has, and the composition may really crystallise or unmix.", "cell": "Number 1 of 6. One cell's values scatter about the glass's.", "atoms_in_the_cell": {"Ge": 35, "Sb": 30, "Te": 32}, "structure": {"method": "A learned potential's quench, last relaxed in r²SCAN+rVV10 by our DFT code.", "cubic_cell_side_angstrom": 14.29, "positions_angstrom": {"Ge": [[12.05, 1.28, 7.42], [9.47, 4.66, 13.26], [10.56, 0.74, 2.89], [3.74, 8.4, 2.7], [3.57, 2.35, 3.35], [8.91, 1.26, 10.35], [4.07, 9.26, 10.35], [0.91, 7.31, 12.84], [11.21, 3.88, 4.89], [4.72, 11.81, 9.23], [6.47, 2.4, 11.15], [3.29, 1.71, 5.74], [1.78, 8.25, 10.65], [14.13, 1.37, 3.41], [12.24, 10.71, 1.81], [11.0, 7.87, 12.74], [9.37, 9.73, 4.36], [4.25, 0.24, 2.12], [12.52, 9.81, 9.96], [4.58, 2.15, 9.3], [9.51, 13.02, 6.92], [7.77, 13.95, 0.05], [4.78, 13.79, 6.01], [5.4, 3.41, 0.1], [3.69, 5.58, 8.81], [9.47, 13.16, 11.17], [12.05, 1.56, 4.79], [1.31, 3.22, 2.77], [6.11, 12.95, 12.83], [3.24, 13.45, 10.58], [7.54, 9.21, 12.11], [9.67, 8.01, 0.54], [8.98, 9.51, 8.7], [9.69, 7.64, 10.56], [4.86, 0.55, 11.94]], "Sb": [[14.27, 10.6, 3.65], [10.11, 12.33, 2.92], [10.7, 11.79, 9.09], [5.59, 4.88, 12.14], [0.99, 8.1, 2.59], [10.32, 13.24, 13.89], [4.18, 11.53, 13.97], [2.45, 8.84, 6.95], [12.83, 5.91, 12.49], [7.77, 2.31, 13.78], [7.27, 11.66, 10.88], [11.41, 1.58, 0.45], [9.38, 1.49, 7.65], [7.59, 4.6, 5.21], [1.15, 5.2, 4.54], [6.77, 7.53, 6.16], [0.77, 10.55, 9.61], [6.79, 13.49, 2.49], [13.03, 14.19, 11.27], [8.32, 2.17, 2.6], [0.79, 3.72, 0.22], [9.81, 4.42, 7.12], [6.44, 10.02, 7.61], [9.53, 4.73, 3.01], [12.82, 3.41, 8.98], [2.24, 12.64, 2.5], [6.0, 10.73, 1.83], [13.16, 13.35, 8.51], [0.46, 2.18, 10.81], [1.28, 6.68, 8.52]], "Te": [[2.56, 5.97, 0.2], [3.96, 10.88, 3.93], [14.0, 9.29, 6.18], [5.12, 4.35, 2.55], [5.63, 7.27, 9.45], [7.19, 1.75, 5.2], [6.06, 0.04, 8.33], [3.97, 7.1, 5.17], [1.16, 12.34, 11.88], [12.11, 10.21, 12.5], [11.24, 8.27, 2.67], [11.52, 12.3, 5.37], [7.65, 6.34, 0.17], [3.01, 4.44, 11.06], [3.56, 1.47, 14.11], [7.3, 8.18, 3.52], [2.95, 12.17, 7.16], [12.24, 7.23, 9.43], [11.24, 2.44, 11.22], [10.06, 8.23, 6.62], [1.33, 14.02, 4.85], [12.83, 5.85, 5.29], [13.83, 0.19, 1.03], [8.58, 10.35, 0.0], [4.9, 8.99, 12.92], [1.99, 0.73, 8.83], [8.82, 5.14, 10.62], [4.93, 3.84, 7.24], [12.84, 5.23, 1.0], [0.76, 9.41, 0.12], [1.08, 3.12, 6.47], [7.44, 11.82, 5.68]]}}, "density": {"method": "The volume that VASP's r²SCAN+rVV10 gave after the learned potential's quench.", "known_error": "It was about 4% under the measured density in 32 chalcogenide glasses and films.", "g_per_cm3": 5.85}, "thermal_conductivity": {"method": "Calculated by the harmonic theory of Allen and Feldman, in r²SCAN+rVV10 without spin, by our plane-wave PAW DFT code. That relaxed the cell's atoms again at its volume, to 0.003 eV/Å, and found its force constants by perturbation theory, at 300 eV and Γ. They were interpolated to 4×4×4 wavevectors. The long-ranged forces of the Born charges are left out in this cell, where the filled and empty levels at that k-point, which may be a defect's, lie within 0.5 eV, and the levels there are smeared by 0.05 eV. A mode's diffusivity sums its couplings to the others by the heat flux, and we gave that sum's delta function a Gaussian's standard deviation of 0.34 meV, which is four spacings of the lower half of the modes. The modes have Bose–Einstein statistics, and the structure is frozen at every temperature. Anharmonicity, the long free paths of sound waves, any electrons' heat and a film's interfaces are left out.", "known_error": "It usually reads low, and it failed its check on changes. For about 35 chalcogenide glasses and films at room temperature, it gave a median of about 0.75 of the measured value, and 0.6 to 1.15 for eight in ten. Most bulk selenides read about 0.7, as did Ge₂Sb₂Te₅, the best-measured film, while one laboratory's films and two Te-rich glasses mostly read high. It followed the changes among bulk Ge–Ga–Se glasses, but among like tellurides it did worse than assuming none. Other temperatures are unchecked, and many such glasses soften or crystallise below 600 K.", "at_300_k_w_per_m_k": 0.167, "along_x_y_and_z_at_300_k_w_per_m_k": [0.174, 0.156, 0.171], "by_temperature_w_per_m_k": {"100 K": 0.156, "150 K": 0.163, "200 K": 0.165, "250 K": 0.166, "300 K": 0.167, "400 K": 0.168, "500 K": 0.168, "600 K": 0.168}}, "run_times": ["r²SCAN+rVV10 relaxation, perturbation theory and Allen–Feldman sums in our DFT code (97 atoms): 1,067 s on 16 vCPUs (AMD EPYC)."]}